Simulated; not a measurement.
{"formula": "ZnTa2O6", "space_group": "Pbcn", "property": "elastic stiffness", "method": {"name": "r²SCAN, from the stresses under strains of about 1% with the atoms relaxed, at 0 K", "program": "dft", "known_error": "In our tests of r²SCAN on semiconductors and insulators without moments, the bulk modulus was typically 6% from the measured one (167 crystals), and the shear modulus 4%, mostly too high (57)."}, "notes": ["The constants are the independent ones, in Voigt's notation, with x along a and y in the plane of a and b.", "The first three moduli are a polycrystal's, as Hill's means of Reuss's and Voigt's bounds, and they give the sound speeds and the Debye temperature. The hydrostatic bulk modulus is a single crystal's, in the limit of zero pressure. The minimum conductivity is Cahill's estimate of what vibrations alone would carry in the same solid fully disordered, at high temperature, and isn't the crystal's.", "An elastically stable crystal can still have unstable vibrations.", "The values leave out spin–orbit coupling.", "The remaining notes are on the crystal's structure and ground state.", "In a wide-gap oxide of Ti, V, Nb, Ta, Mo or W, the gap in r²SCAN is typically 0 to 15% below the measured edge of absorption, by our tests."], "structure": {"cell": {"a": 4.707, "b": 17.119, "c": 5.059}, "sites": [["Zn", "4c", 0, 0.1022, 0.25], ["Ta", "4c", 0, 0.444, 0.25], ["Ta", "4c", 0, 0.7802, 0.25], ["O", "8d", 0.2188, 0.4646, 0.5719], ["O", "8d", 0.2299, 0.1286, 0.5987], ["O", "8d", 0.239, 0.2106, 0.0738]], "relaxed_in": "r²SCAN", "starting_structure": "a measured one from the Crystallography Open Database"}, "values": {"bulk_modulus_GPa": 182, "shear_modulus_GPa": 71.1, "young_modulus_GPa": 189, "poisson_ratio": 0.33, "elastically_stable": true, "elastic_constants_GPa": {"C11": 265, "C12": 126, "C13": 152, "C22": 253, "C23": 134, "C33": 306, "C44": 74.4, "C55": 100, "C66": 52.1}, "density_g_per_cm3": 8.53, "hydrostatic_bulk_modulus_GPa": 181, "bulk_modulus_bounds_GPa": [181, 183], "shear_modulus_bounds_GPa": [69.4, 72.8], "universal_anisotropy_index": 0.26, "bulk_over_shear_modulus": 2.56, "young_moduli_along_x_y_z_GPa": [171, 176, 199], "linear_compressibilities_along_x_y_z_per_TPa": [1.94, 2.3, 1.3], "longitudinal_sound_speed_km_per_s": 5.7, "transverse_sound_speed_km_per_s": 2.89, "mean_sound_speed_km_per_s": 3.24, "debye_temperature_K": 429, "minimum_lattice_thermal_conductivity_W_per_m_K": 1.3}, "ground_state": {"method": "r²SCAN", "program": "dft", "energy_above_hull_meV_per_atom": 0, "magnetic_order": "none"}, "run_times": {"this_property": ["r²SCAN relaxation in a fixed cell for the elastic constants (36 atoms, 50 k-points, 8 steps): 95 s on 16 vCPUs (AMD EPYC).", "r²SCAN relaxation in a fixed cell for the elastic constants, 6 runs (36 atoms, 50 k-points): from 4 s (1 step) to 17 s (8 steps) on one H100 GPU, summing to 83 s.", "Together these used 25 vCPU-minutes and 83 s of an H100."]}}